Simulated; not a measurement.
{"material": "amorphous Sc₀.₇Hf₀.₃O₁.₆₅ on GaN", "family": "amorphous insulators on GaN and silicon carbide", "design": {"channel": "GaN", "host": "Sc", "guest": "Hf", "share": 0.3, "nitrogen": 0}, "what": "one periodic stack of amorphous Sc₀.₇Hf₀.₃O₁.₆₅ and GaN(0001), with two interfaces", "formula": "Ga120Hf12Sc28H18N120O75", "method": "Quenched from the melt with the learned potential PET-MAD, and partly relaxed in r²SCAN with the channel's inner planes held. The barriers use this stack's line-up, HSE06 edges for the channel, and dielectric-dependent PBE0 edges for the vibrating glass. The channel is two mirrored halves, whose backs are capped with hydrogen and face each other across a gap.", "check_against_measurements": {"summary": "Barriers for holes were compared with 18 photoemission values from three groups, mostly of simple oxides on GaN. A change of insulator within one group's values was 0.63 eV off, against 1.03 eV for predicting no change, but among the metal oxides alone it was hardly better than predicting no change. Barriers for electrons failed the same check (1.6 eV off, no better than no change), and oxynitrides, the interface's own dipole and the other properties are unchecked.", "properties": {"barrier for holes": {"bar": "missed, with an error in a change of 0.63 eV, where 0.5 was allowed and predicting no change gives 1.03", "least_change_taken_as_resolved": "0.65 eV"}}, "failed": {"barrier for electrons": "an error in a change of 1.63 eV, against a bar of 0.50 and 1.60 for predicting no change"}}, "known_limit": "Against 12 measured cases on GaN and SiC, ten of this method's conduction edges were within about 0.8 eV, as often high as low. MgO's was about 3 eV too low, and that of an oxide of Al and Ti 1.5 eV too high. So a change in the barrier for electrons between insulators was no better than predicting none.", "caveats": ["By our own rule, a cell is partly crystallised if its cations' strongest Bragg peak is over half a perfect crystal's. Glassy ones have 0.15 to 0.4 of it, and some lie between.", "The hybrid's gaps of these glasses can miss those of real films by about 2 eV either way. Silica's is 9.9 eV against a measured 8.9 (Afanas'ev and Stesmans, 2000), and MgO's barriers on GaN are 2.3 eV for holes and 0.1 for electrons, against a measured 1.2 and 2.8 (Supardan and colleagues, 2019)."], "quench_ps": 13.8, "partly_crystallised": false, "strongest_bragg_peak_of_the_cations": 0.282, "barriers_ev": {"electrons": 1.602, "holes": 1.207}, "r2scan_gap_at_one_k_point_ev": 2.153, "largest_force_left_ev_angstrom": 0.111, "structure_from_learned_potential": {"lattice_angstrom": [[9.567, 5.524, 0.0], [-9.567, 5.524, 0.0], [0.0, 0.0, 46.881]], "sites_fractional": [["Ga", 1.0, 0.4959, 0.5976], ["Ga", 0.1697, 0.8334, 0.5968], ["Ga", 0.0046, 0.9982, 0.6001], ["Ga", 0.1675, 0.3301, 0.5974], ["Ga", 0.3354, 0.6645, 0.5957], ["Ga", 0.3362, 0.1637, 0.5995], ["Ga", 0.5012, 0.4969, 0.5984], ["Ga", 0.6707, 0.8319, 0.5997], ["Ga", 0.5072, 0.9999, 0.5972], ["Ga", 0.6689, 0.3355, 0.6009], ["Ga", 0.8385, 0.6664, 0.5975], ["Ga", 0.8354, 0.1645, 0.599], ["N", 0.1663, 0.6641, 0.5842], ["N", 0.3386, 0.9978, 0.5845], ["N", 0.1687, 0.1638, 0.5851], ["N", 0.335, 0.4965, 0.5842], ["N", 0.5056, 0.8312, 0.5841], ["N", 0.5025, 0.3311, 0.5855], ["N", 0.6688, 0.6649, 0.5856], ["N", 0.8375, 0.9992, 0.5857], ["N", 0.6716, 0.1705, 0.5857], ["N", 0.8334, 0.4978, 0.5846], ["N", 0.004, 0.835, 0.5843], ["N", 0.0004, 0.33, 0.5847], ["Ga", 0.1661, 0.6662, 0.5426], ["Ga", 0.3342, 0.0001, 0.543], ["Ga", 0.1668, 0.1656, 0.5435], ["Ga", 0.3336, 0.499, 0.5427], ["Ga", 0.5014, 0.8334, 0.5427], ["Ga", 0.5005, 0.3327, 0.5437], ["Ga", 0.6667, 0.6667, 0.5435], ["Ga", 0.8342, 0.9999, 0.5437], ["Ga", 0.6678, 0.1681, 0.5435], ["Ga", 0.8327, 0.4992, 0.5431], ["Ga", 0.0005, 0.8342, 0.5428], ["Ga", 0.9998, 0.3326, 0.543], ["N", 0.0, 0.5, 0.5294], ["N", 0.1667, 0.8333, 0.5294], ["N", 0.0, 0.0, 0.5294], ["N", 0.1667, 0.3333, 0.5294], ["N", 0.3333, 0.6667, 0.5294], ["N", 0.3333, 0.1667, 0.5294], ["N", 0.5, 0.5, 0.5294], ["N", 0.6667, 0.8333, 0.5294], ["N", 0.5, 0.0, 0.5294], ["N", 0.6667, 0.3333, 0.5294], ["N", 0.8333, 0.6667, 0.5294], ["N", 0.8333, 0.1667, 0.5294], ["Ga", 0.0, 0.5, 0.4877], ["Ga", 0.1667, 0.8333, 0.4877], ["Ga", 0.0, 0.0, 0.4877], ["Ga", 0.1667, 0.3333, 0.4877], ["Ga", 0.3333, 0.6667, 0.4877], ["Ga", 0.3333, 0.1667, 0.4877], ["Ga", 0.5, 0.5, 0.4877], ["Ga", 0.6667, 0.8333, 0.4877], ["Ga", 0.5, 0.0, 0.4877], ["Ga", 0.6667, 0.3333, 0.4877], ["Ga", 0.8333, 0.6667, 0.4877], ["Ga", 0.8333, 0.1667, 0.4877], ["N", 0.1667, 0.6667, 0.474], ["N", 0.3333, 1.0, 0.474], ["N", 0.1667, 0.1667, 0.474], ["N", 0.3333, 0.5, 0.474], ["N", 0.5, 0.8333, 0.474], ["N", 0.5, 0.3333, 0.474], ["N", 0.6667, 0.6667, 0.474], ["N", 0.8333, 1.0, 0.474], ["N", 0.6667, 0.1667, 0.474], ["N", 0.8333, 0.5, 0.474], ["N", 0.0, 0.8333, 0.474], ["N", 1.0, 0.3333, 0.474], ["Ga", 0.1667, 0.6667, 0.4323], ["Ga", 0.3333, 1.0, 0.4323], ["Ga", 0.1667, 0.1667, 0.4323], ["Ga", 0.3333, 0.5, 0.4323], ["Ga", 0.5, 0.8333, 0.4323], ["Ga", 0.5, 0.3333, 0.4323], ["Ga", 0.6667, 0.6667, 0.4323], ["Ga", 0.8333, 1.0, 0.4323], ["Ga", 0.6667, 0.1667, 0.4323], ["Ga", 0.8333, 0.5, 0.4323], ["Ga", 0.0, 0.8333, 0.4323], ["Ga", 1.0, 0.3333, 0.4323], ["N", 0.0, 0.5, 0.4186], ["N", 0.1667, 0.8333, 0.4186], ["N", 0.0, 0.0, 0.4186], ["N", 0.1667, 0.3333, 0.4186], ["N", 0.3333, 0.6667, 0.4186], ["N", 0.3333, 0.1667, 0.4186], ["N", 0.5, 0.5, 0.4186], ["N", 0.6667, 0.8333, 0.4186], ["N", 0.5, 0.0, 0.4186], ["N", 0.6667, 0.3333, 0.4186], ["N", 0.8333, 0.6667, 0.4186], ["N", 0.8333, 0.1667, 0.4186], ["Ga", 0.0, 0.5, 0.3769], ["Ga", 0.1667, 0.8333, 0.3769], ["Ga", 0.0, 0.0, 0.3769], ["Ga", 0.1667, 0.3333, 0.3769], ["Ga", 0.3333, 0.6667, 0.3769], ["Ga", 0.3333, 0.1667, 0.3769], ["Ga", 0.5, 0.5, 0.3769], ["Ga", 0.6667, 0.8333, 0.3769], ["Ga", 0.5, 0.0, 0.3769], ["Ga", 0.6667, 0.3333, 0.3769], ["Ga", 0.8333, 0.6667, 0.3769], ["Ga", 0.8333, 0.1667, 0.3769], ["N", 0.1667, 0.6667, 0.3632], ["N", 0.3333, 1.0, 0.3632], ["N", 0.1667, 0.1667, 0.3632], ["N", 0.3333, 0.5, 0.3632], ["N", 0.5, 0.8333, 0.3632], ["N", 0.5, 0.3333, 0.3632], ["N", 0.6667, 0.6667, 0.3632], ["N", 0.8333, 1.0, 0.3632], ["N", 0.6667, 0.1667, 0.3632], ["N", 0.8333, 0.5, 0.3632], ["N", 0.0, 0.8333, 0.3632], ["N", 1.0, 0.3333, 0.3632], ["H", 0.3333, 1.0, 0.3415], ["H", 0.1667, 0.1667, 0.3415], ["H", 0.3333, 0.5, 0.3415], ["H", 0.5, 0.8333, 0.3415], ["H", 0.6667, 0.6667, 0.3415], ["H", 0.6667, 0.1667, 0.3415], ["H", 0.8333, 0.5, 0.3415], ["H", 0.0, 0.8333, 0.3415], ["H", 1.0, 0.3333, 0.3415], ["Ga", 0.9956, 0.4992, 0.9997], ["Ga", 0.1641, 0.8343, 0.9985], ["Ga", 0.9982, 0.0, 0.0005], ["Ga", 0.1632, 0.3345, 0.0001], ["Ga", 0.3298, 0.6666, 0.0002], ["Ga", 0.3303, 0.1668, 0.9979], ["Ga", 0.4979, 0.5002, 0.0002], ["Ga", 0.6626, 0.8314, 0.0001], ["Ga", 0.4954, 0.0001, 0.9993], ["Ga", 0.6616, 0.3309, 0.9995], ["Ga", 0.8307, 0.667, 0.0008], ["Ga", 0.8304, 0.1665, 0.0005], ["N", 0.164, 0.6679, 0.0132], ["N", 0.3305, 0.0006, 0.0132], ["N", 0.1646, 0.1677, 0.013], ["N", 0.3304, 0.5004, 0.0134], ["N", 0.4966, 0.8334, 0.0132], ["N", 0.4951, 0.332, 0.0134], ["N", 0.6638, 0.6673, 0.0144], ["N", 0.8301, 0.998, 0.0136], ["N", 0.6629, 0.1652, 0.0134], ["N", 0.8291, 0.4984, 0.0133], ["N", 0.999, 0.8338, 0.0135], ["N", 0.9961, 0.3329, 0.0141], ["Ga", 0.1664, 0.6672, 0.0549], ["Ga", 0.333, 0.0003, 0.0548], ["Ga", 0.1672, 0.1671, 0.0549], ["Ga", 0.3332, 0.5001, 0.0552], ["Ga", 0.4997, 0.8336, 0.0551], ["Ga", 0.4992, 0.3328, 0.0549], ["Ga", 0.6663, 0.6668, 0.0556], ["Ga", 0.833, 0.9996, 0.0553], ["Ga", 0.6661, 0.1665, 0.0551], ["Ga", 0.8328, 0.4995, 0.0551], ["Ga", 0.0005, 0.8335, 0.0552], ["Ga", 0.9997, 0.3334, 0.0554], ["N", 0.0, 0.5, 0.0691], ["N", 0.1667, 0.8333, 0.0691], ["N", 0.0, 0.0, 0.0691], ["N", 0.1667, 0.3333, 0.0691], ["N", 0.3333, 0.6667, 0.0691], ["N", 0.3333, 0.1667, 0.0691], ["N", 0.5, 0.5, 0.0691], ["N", 0.6667, 0.8333, 0.0691], ["N", 0.5, 0.0, 0.0691], ["N", 0.6667, 0.3333, 0.0691], ["N", 0.8333, 0.6667, 0.0691], ["N", 0.8333, 0.1667, 0.0691], ["Ga", 0.0, 0.5, 0.1108], ["Ga", 0.1667, 0.8333, 0.1108], ["Ga", 0.0, 0.0, 0.1108], ["Ga", 0.1667, 0.3333, 0.1108], ["Ga", 0.3333, 0.6667, 0.1108], ["Ga", 0.3333, 0.1667, 0.1108], ["Ga", 0.5, 0.5, 0.1108], ["Ga", 0.6667, 0.8333, 0.1108], ["Ga", 0.5, 0.0, 0.1108], ["Ga", 0.6667, 0.3333, 0.1108], ["Ga", 0.8333, 0.6667, 0.1108], ["Ga", 0.8333, 0.1667, 0.1108], ["N", 0.1667, 0.6667, 0.1245], ["N", 0.3333, 1.0, 0.1245], ["N", 0.1667, 0.1667, 0.1245], ["N", 0.3333, 0.5, 0.1245], ["N", 0.5, 0.8333, 0.1245], ["N", 0.5, 0.3333, 0.1245], ["N", 0.6667, 0.6667, 0.1245], ["N", 0.8333, 1.0, 0.1245], ["N", 0.6667, 0.1667, 0.1245], ["N", 0.8333, 0.5, 0.1245], ["N", 0.0, 0.8333, 0.1245], ["N", 1.0, 0.3333, 0.1245], ["Ga", 0.1667, 0.6667, 0.1662], ["Ga", 0.3333, 1.0, 0.1662], ["Ga", 0.1667, 0.1667, 0.1662], ["Ga", 0.3333, 0.5, 0.1662], ["Ga", 0.5, 0.8333, 0.1662], ["Ga", 0.5, 0.3333, 0.1662], ["Ga", 0.6667, 0.6667, 0.1662], ["Ga", 0.8333, 1.0, 0.1662], ["Ga", 0.6667, 0.1667, 0.1662], ["Ga", 0.8333, 0.5, 0.1662], ["Ga", 0.0, 0.8333, 0.1662], ["Ga", 1.0, 0.3333, 0.1662], ["N", 0.0, 0.5, 0.1799], ["N", 0.1667, 0.8333, 0.1799], ["N", 0.0, 0.0, 0.1799], ["N", 0.1667, 0.3333, 0.1799], ["N", 0.3333, 0.6667, 0.1799], ["N", 0.3333, 0.1667, 0.1799], ["N", 0.5, 0.5, 0.1799], ["N", 0.6667, 0.8333, 0.1799], ["N", 0.5, 0.0, 0.1799], ["N", 0.6667, 0.3333, 0.1799], ["N", 0.8333, 0.6667, 0.1799], ["N", 0.8333, 0.1667, 0.1799], ["Ga", 0.0, 0.5, 0.2216], ["Ga", 0.1667, 0.8333, 0.2216], ["Ga", 0.0, 0.0, 0.2216], ["Ga", 0.1667, 0.3333, 0.2216], ["Ga", 0.3333, 0.6667, 0.2216], ["Ga", 0.3333, 0.1667, 0.2216], ["Ga", 0.5, 0.5, 0.2216], ["Ga", 0.6667, 0.8333, 0.2216], ["Ga", 0.5, 0.0, 0.2216], ["Ga", 0.6667, 0.3333, 0.2216], ["Ga", 0.8333, 0.6667, 0.2216], ["Ga", 0.8333, 0.1667, 0.2216], ["N", 0.1667, 0.6667, 0.2352], ["N", 0.3333, 1.0, 0.2352], ["N", 0.1667, 0.1667, 0.2352], ["N", 0.3333, 0.5, 0.2352], ["N", 0.5, 0.8333, 0.2352], ["N", 0.5, 0.3333, 0.2352], ["N", 0.6667, 0.6667, 0.2352], ["N", 0.8333, 1.0, 0.2352], ["N", 0.6667, 0.1667, 0.2352], ["N", 0.8333, 0.5, 0.2352], ["N", 0.0, 0.8333, 0.2352], ["N", 1.0, 0.3333, 0.2352], ["H", 0.3333, 1.0, 0.257], ["H", 0.1667, 0.1667, 0.257], ["H", 0.3333, 0.5, 0.257], ["H", 0.5, 0.8333, 0.257], ["H", 0.6667, 0.6667, 0.257], ["H", 0.6667, 0.1667, 0.257], ["H", 0.8333, 0.5, 0.257], ["H", 0.0, 0.8333, 0.257], ["H", 1.0, 0.3333, 0.257], ["O", 0.3206, 0.1531, 0.9586], ["O", 0.2126, 0.5188, 0.7997], ["O", 0.3498, 0.458, 0.6955], ["O", 0.3231, 0.9996, 0.9133], ["O", 0.0094, 0.504, 0.961], ["Sc", 0.3486, 0.7639, 0.713], ["O", 0.5272, 0.9778, 0.6358], ["O", 0.711, 0.6152, 0.6851], ["O", 0.3378, 0.3945, 0.856], ["O", 0.1469, 0.3407, 0.9606], ["O", 0.8487, 0.01, 0.6885], ["O", 0.1633, 0.3317, 0.6371], ["Sc", 0.1496, 0.6504, 0.8672], ["Hf", 0.0151, 0.658, 0.6603], ["O", 0.8255, 0.0019, 0.9145], ["Hf", 0.1518, 0.5065, 0.9373], ["Sc", 0.6957, 0.7057, 0.8352], ["O", 0.3399, 0.9617, 0.6868], ["O", 0.521, 0.3534, 0.9102], ["O", 0.9845, 0.3003, 0.6902], ["Sc", 0.3411, 0.562, 0.8313], ["O", 0.7964, 0.0772, 0.7551], ["O", 0.9781, 0.4857, 0.6369], ["Hf", 0.7644, 0.2248, 0.7694], ["O", 0.5637, 0.1122, 0.788], ["Sc", 0.502, 0.484, 0.8847], ["Sc", 0.8565, 0.6398, 0.7186], ["O", 0.9612, 0.6221, 0.8535], ["O", 0.1822, 0.6647, 0.6839], ["Hf", 0.3146, 0.299, 0.7189], ["O", 0.6787, 0.5348, 0.8579], ["O", 0.131, 0.2213, 0.7392], ["O", 0.654, 0.8309, 0.9595], ["O", 0.1546, 0.4836, 0.8579], ["O", 0.8715, 0.6852, 0.6363], ["Sc", 0.9959, 0.1725, 0.9394], ["O", 0.1198, 0.1546, 0.9058], ["O", 0.1704, 0.1577, 0.687], ["O", 0.469, 0.2725, 0.6967], ["O", 0.7012, 0.8459, 0.6393], ["O", 0.0133, 0.9957, 0.6406], ["Sc", 0.3212, 0.8423, 0.9344], ["Hf", 0.5191, 0.8488, 0.8694], ["Hf", 0.6228, 0.559, 0.7782], ["O", 0.6789, 0.3526, 0.6411], ["O", 0.7913, 0.6404, 0.8075], ["Hf", 0.4994, 0.1134, 0.7108], ["O", 0.3264, 0.4932, 0.9095], ["O", 0.9506, 0.3389, 0.7451], ["O", 0.8235, 0.5183, 0.9107], ["O", 0.6681, 0.1462, 0.6863], ["O", 0.6594, 0.6555, 0.9127], ["O", 0.4722, 0.9344, 0.7346], ["Sc", 0.8279, 0.1979, 0.8421], ["O", 0.0144, 0.3442, 0.9105], ["Sc", 0.3513, 0.8316, 0.6546], ["Sc", 0.4906, 0.6534, 0.9365], ["Sc", 0.2022, 0.0183, 0.665], ["O", 0.9903, 0.7942, 0.6875], ["Sc", 0.5851, 0.4327, 0.6673], ["O", 0.4593, 0.3961, 0.7537], ["O", 0.8879, 0.4976, 0.689], ["O", 0.817, 0.6749, 0.9619], ["O", 0.5304, 0.6809, 0.861], ["O", 0.1742, 0.8266, 0.6374], ["O", 0.8517, 0.833, 0.859], ["O", 0.8284, 0.1515, 0.9611], ["O", 0.1739, 0.8496, 0.9591], ["Sc", 0.6703, 0.4991, 0.9397], ["Hf", 0.1331, 0.5925, 0.7727], ["O", 0.328, 0.665, 0.9591], ["Sc", 0.8247, 0.8299, 0.9391], ["Hf", 0.7855, 0.4731, 0.8305], ["Sc", 0.3246, 0.4966, 0.6556], ["O", 0.1836, 0.6673, 0.9091], ["O", 0.6541, 0.1621, 0.9137], ["Sc", 0.5063, 0.2531, 0.7696], ["O", 0.6506, 0.2648, 0.7411], ["O", 0.9968, 0.0026, 0.9599], ["Hf", 0.1687, 0.3359, 0.8809], ["O", 0.5115, 0.5211, 0.9613], ["O", 0.9883, 0.1836, 0.859], ["Sc", 0.833, 0.8034, 0.6646], ["O", 0.4854, 0.4864, 0.6382], ["O", 0.5348, 0.6337, 0.8043], ["O", 0.3312, 0.6589, 0.6349], ["O", 0.6401, 0.3263, 0.9605], ["Sc", 0.4875, 0.1798, 0.9326], ["O", 0.3302, 0.1392, 0.6375], ["O", 0.9758, 0.8581, 0.9089], ["Sc", 0.3954, 0.954, 0.7707], ["Sc", 0.8614, 0.6783, 0.8849], ["Sc", 0.1645, 0.0009, 0.9343], ["Sc", 0.8185, 0.3418, 0.9044], ["Sc", 0.8258, 0.3208, 0.6628], ["O", 0.9861, 0.5942, 0.7427], ["Sc", 0.6628, 0.0131, 0.9369], ["O", 0.7435, 0.6618, 0.7468], ["O", 0.2322, 0.5968, 0.7374], ["O", 0.7871, 0.3311, 0.8616], ["Sc", 0.0411, 0.49, 0.7137], ["O", 0.6241, 0.3917, 0.7991], ["O", 0.4941, 0.821, 0.6825], ["Hf", 0.946, 0.1672, 0.7258], ["O", 0.3634, 0.0939, 0.7464], ["O", 0.8455, 0.3312, 0.807], ["O", 0.8356, 0.1597, 0.6397], ["O", 0.4919, 0.9964, 0.9593], ["Hf", 0.6723, 0.981, 0.6654], ["O", 0.2308, 0.7848, 0.7829], ["O", 0.3403, 0.7608, 0.8486], ["Sc", 0.9445, 0.0044, 0.8825], ["O", 0.6741, 0.004, 0.8491], ["O", 0.5002, 0.8406, 0.912], ["Sc", 0.0252, 0.1683, 0.6618]]}, "structure_after_r2scan": {"lattice_angstrom": [[9.567, 5.524, 0.0], [-9.567, 5.524, 0.0], [0.0, 0.0, 46.881]], "sites_fractional": [["Ga", 0.0005, 0.497, 0.5985], ["Ga", 0.1685, 0.8328, 0.598], ["Ga", 0.0072, 0.0006, 0.5998], ["Ga", 0.1674, 0.3317, 0.5978], ["Ga", 0.3353, 0.6661, 0.5962], ["Ga", 0.3409, 0.171, 0.5992], ["Ga", 0.4997, 0.4988, 0.5984], ["Ga", 0.6722, 0.8324, 0.6], ["Ga", 0.5063, 0.9988, 0.5982], ["Ga", 0.6705, 0.3343, 0.5997], ["Ga", 0.8388, 0.6657, 0.5976], ["Ga", 0.8353, 0.1644, 0.5989], ["N", 0.1662, 0.6654, 0.5845], ["N", 0.3378, 0.0001, 0.5858], ["N", 0.1721, 0.1672, 0.585], ["N", 0.3342, 0.4981, 0.5842], ["N", 0.5063, 0.8318, 0.5844], ["N", 0.506, 0.3358, 0.585], ["N", 0.6695, 0.6653, 0.5858], ["N", 0.8386, 0.9996, 0.5857], ["N", 0.6705, 0.1678, 0.5855], ["N", 0.8351, 0.4983, 0.5845], ["N", 0.004, 0.8349, 0.5847], ["N", 0.0, 0.3309, 0.5849], ["Ga", 0.166, 0.6664, 0.5429], ["Ga", 0.334, 0.0003, 0.5436], ["Ga", 0.1674, 0.1665, 0.5434], ["Ga", 0.3334, 0.4993, 0.5428], ["Ga", 0.5016, 0.8335, 0.543], ["Ga", 0.501, 0.3337, 0.5434], ["Ga", 0.6668, 0.6667, 0.5436], ["Ga", 0.8342, 1.0, 0.5437], ["Ga", 0.6674, 0.1674, 0.5435], ["Ga", 0.8332, 0.4994, 0.5431], ["Ga", 0.0007, 0.8342, 0.5431], ["Ga", 0.9998, 0.333, 0.5432], ["N", 0.0, 0.5, 0.5294], ["N", 0.1667, 0.8333, 0.5294], ["N", 0.0, 0.0, 0.5294], ["N", 0.1667, 0.3333, 0.5294], ["N", 0.3333, 0.6667, 0.5294], ["N", 0.3333, 0.1667, 0.5294], ["N", 0.5, 0.5, 0.5294], ["N", 0.6667, 0.8333, 0.5294], ["N", 0.5, 0.0, 0.5294], ["N", 0.6667, 0.3333, 0.5294], ["N", 0.8333, 0.6667, 0.5294], ["N", 0.8333, 0.1667, 0.5294], ["Ga", 0.0, 0.5, 0.4877], ["Ga", 0.1667, 0.8333, 0.4877], ["Ga", 0.0, 0.0, 0.4877], ["Ga", 0.1667, 0.3333, 0.4877], ["Ga", 0.3333, 0.6667, 0.4877], ["Ga", 0.3333, 0.1667, 0.4877], ["Ga", 0.5, 0.5, 0.4877], ["Ga", 0.6667, 0.8333, 0.4877], ["Ga", 0.5, 0.0, 0.4877], ["Ga", 0.6667, 0.3333, 0.4877], ["Ga", 0.8333, 0.6667, 0.4877], ["Ga", 0.8333, 0.1667, 0.4877], ["N", 0.1667, 0.6667, 0.474], ["N", 0.3333, 1.0, 0.474], ["N", 0.1667, 0.1667, 0.474], ["N", 0.3333, 0.5, 0.474], ["N", 0.5, 0.8333, 0.474], ["N", 0.5, 0.3333, 0.474], ["N", 0.6667, 0.6667, 0.474], ["N", 0.8333, 1.0, 0.474], ["N", 0.6667, 0.1667, 0.474], ["N", 0.8333, 0.5, 0.474], ["N", 0.0, 0.8333, 0.474], ["N", 1.0, 0.3333, 0.474], ["Ga", 0.1667, 0.6667, 0.4323], ["Ga", 0.3333, 1.0, 0.4323], ["Ga", 0.1667, 0.1667, 0.4323], ["Ga", 0.3333, 0.5, 0.4323], ["Ga", 0.5, 0.8333, 0.4323], ["Ga", 0.5, 0.3333, 0.4323], ["Ga", 0.6667, 0.6667, 0.4323], ["Ga", 0.8333, 1.0, 0.4323], ["Ga", 0.6667, 0.1667, 0.4323], ["Ga", 0.8333, 0.5, 0.4323], ["Ga", 0.0, 0.8333, 0.4323], ["Ga", 1.0, 0.3333, 0.4323], ["N", 0.0, 0.5, 0.4186], ["N", 0.1667, 0.8333, 0.4186], ["N", 0.0, 0.0, 0.4186], ["N", 0.1667, 0.3333, 0.4186], ["N", 0.3333, 0.6667, 0.4186], ["N", 0.3333, 0.1667, 0.4186], ["N", 0.5, 0.5, 0.4186], ["N", 0.6667, 0.8333, 0.4186], ["N", 0.5, 0.0, 0.4186], ["N", 0.6667, 0.3333, 0.4186], ["N", 0.8333, 0.6667, 0.4186], ["N", 0.8333, 0.1667, 0.4186], ["Ga", 0.0, 0.5, 0.3769], ["Ga", 0.1667, 0.8333, 0.3769], ["Ga", 0.0, 0.0, 0.3769], ["Ga", 0.1667, 0.3333, 0.3769], ["Ga", 0.3333, 0.6667, 0.3769], ["Ga", 0.3333, 0.1667, 0.3769], ["Ga", 0.5, 0.5, 0.3769], ["Ga", 0.6667, 0.8333, 0.3769], ["Ga", 0.5, 0.0, 0.3769], ["Ga", 0.6667, 0.3333, 0.3769], ["Ga", 0.8333, 0.6667, 0.3769], ["Ga", 0.8333, 0.1667, 0.3769], ["N", 0.1667, 0.6667, 0.3632], ["N", 0.3333, 1.0, 0.3632], ["N", 0.1667, 0.1667, 0.3632], ["N", 0.3333, 0.5, 0.3632], ["N", 0.5, 0.8333, 0.3632], ["N", 0.5, 0.3333, 0.3632], ["N", 0.6667, 0.6667, 0.3632], ["N", 0.8333, 1.0, 0.3632], ["N", 0.6667, 0.1667, 0.3632], ["N", 0.8333, 0.5, 0.3632], ["N", 0.0, 0.8333, 0.3632], ["N", 1.0, 0.3333, 0.3632], ["H", 0.3333, 1.0, 0.3415], ["H", 0.1667, 0.1667, 0.3415], ["H", 0.3333, 0.5, 0.3415], ["H", 0.5, 0.8333, 0.3415], ["H", 0.6667, 0.6667, 0.3415], ["H", 0.6667, 0.1667, 0.3415], ["H", 0.8333, 0.5, 0.3415], ["H", 0.0, 0.8333, 0.3415], ["H", 1.0, 0.3333, 0.3415], ["Ga", 0.9957, 0.5003, 0.9999], ["Ga", 0.1643, 0.8355, 0.9986], ["Ga", 0.9979, 0.0007, 0.0005], ["Ga", 0.1629, 0.3353, 0.0001], ["Ga", 0.3296, 0.6675, 0.0002], ["Ga", 0.3301, 0.1675, 0.9981], ["Ga", 0.4978, 0.5013, 0.0003], ["Ga", 0.6625, 0.8322, 0.0], ["Ga", 0.4952, 0.0009, 0.9994], ["Ga", 0.6614, 0.332, 0.9997], ["Ga", 0.8305, 0.6681, 0.0008], ["Ga", 0.8302, 0.1673, 0.0006], ["N", 0.1642, 0.669, 0.0132], ["N", 0.3306, 0.0016, 0.0133], ["N", 0.1644, 0.1686, 0.013], ["N", 0.3301, 0.5013, 0.0134], ["N", 0.4966, 0.8342, 0.0131], ["N", 0.4949, 0.3331, 0.0135], ["N", 0.6638, 0.6683, 0.0145], ["N", 0.8301, 0.9988, 0.0136], ["N", 0.6628, 0.1661, 0.0133], ["N", 0.8291, 0.4996, 0.0133], ["N", 0.9991, 0.8348, 0.0135], ["N", 0.996, 0.3338, 0.0141], ["Ga", 0.1664, 0.6674, 0.0549], ["Ga", 0.333, 0.0004, 0.0548], ["Ga", 0.1671, 0.1672, 0.0549], ["Ga", 0.333, 0.5002, 0.0552], ["Ga", 0.4997, 0.8337, 0.0551], ["Ga", 0.4989, 0.3329, 0.0549], ["Ga", 0.6663, 0.667, 0.0556], ["Ga", 0.8329, 0.9996, 0.0553], ["Ga", 0.666, 0.1666, 0.0551], ["Ga", 0.8327, 0.4997, 0.0551], ["Ga", 0.0004, 0.8336, 0.0552], ["Ga", 0.9996, 0.3335, 0.0554], ["N", 0.0, 0.5, 0.0691], ["N", 0.1667, 0.8333, 0.0691], ["N", 0.0, 0.0, 0.0691], ["N", 0.1667, 0.3333, 0.0691], ["N", 0.3333, 0.6667, 0.0691], ["N", 0.3333, 0.1667, 0.0691], ["N", 0.5, 0.5, 0.0691], ["N", 0.6667, 0.8333, 0.0691], ["N", 0.5, 0.0, 0.0691], ["N", 0.6667, 0.3333, 0.0691], ["N", 0.8333, 0.6667, 0.0691], ["N", 0.8333, 0.1667, 0.0691], ["Ga", 0.0, 0.5, 0.1108], ["Ga", 0.1667, 0.8333, 0.1108], ["Ga", 0.0, 0.0, 0.1108], ["Ga", 0.1667, 0.3333, 0.1108], ["Ga", 0.3333, 0.6667, 0.1108], ["Ga", 0.3333, 0.1667, 0.1108], ["Ga", 0.5, 0.5, 0.1108], ["Ga", 0.6667, 0.8333, 0.1108], ["Ga", 0.5, 0.0, 0.1108], ["Ga", 0.6667, 0.3333, 0.1108], ["Ga", 0.8333, 0.6667, 0.1108], ["Ga", 0.8333, 0.1667, 0.1108], ["N", 0.1667, 0.6667, 0.1245], ["N", 0.3333, 1.0, 0.1245], ["N", 0.1667, 0.1667, 0.1245], ["N", 0.3333, 0.5, 0.1245], ["N", 0.5, 0.8333, 0.1245], ["N", 0.5, 0.3333, 0.1245], ["N", 0.6667, 0.6667, 0.1245], ["N", 0.8333, 1.0, 0.1245], ["N", 0.6667, 0.1667, 0.1245], ["N", 0.8333, 0.5, 0.1245], ["N", 0.0, 0.8333, 0.1245], ["N", 1.0, 0.3333, 0.1245], ["Ga", 0.1667, 0.6667, 0.1662], ["Ga", 0.3333, 1.0, 0.1662], ["Ga", 0.1667, 0.1667, 0.1662], ["Ga", 0.3333, 0.5, 0.1662], ["Ga", 0.5, 0.8333, 0.1662], ["Ga", 0.5, 0.3333, 0.1662], ["Ga", 0.6667, 0.6667, 0.1662], ["Ga", 0.8333, 1.0, 0.1662], ["Ga", 0.6667, 0.1667, 0.1662], ["Ga", 0.8333, 0.5, 0.1662], ["Ga", 0.0, 0.8333, 0.1662], ["Ga", 1.0, 0.3333, 0.1662], ["N", 0.0, 0.5, 0.1799], ["N", 0.1667, 0.8333, 0.1799], ["N", 0.0, 0.0, 0.1799], ["N", 0.1667, 0.3333, 0.1799], ["N", 0.3333, 0.6667, 0.1799], ["N", 0.3333, 0.1667, 0.1799], ["N", 0.5, 0.5, 0.1799], ["N", 0.6667, 0.8333, 0.1799], ["N", 0.5, 0.0, 0.1799], ["N", 0.6667, 0.3333, 0.1799], ["N", 0.8333, 0.6667, 0.1799], ["N", 0.8333, 0.1667, 0.1799], ["Ga", 0.0, 0.5, 0.2216], ["Ga", 0.1667, 0.8333, 0.2216], ["Ga", 0.0, 0.0, 0.2216], ["Ga", 0.1667, 0.3333, 0.2216], ["Ga", 0.3333, 0.6667, 0.2216], ["Ga", 0.3333, 0.1667, 0.2216], ["Ga", 0.5, 0.5, 0.2216], ["Ga", 0.6667, 0.8333, 0.2216], ["Ga", 0.5, 0.0, 0.2216], ["Ga", 0.6667, 0.3333, 0.2216], ["Ga", 0.8333, 0.6667, 0.2216], ["Ga", 0.8333, 0.1667, 0.2216], ["N", 0.1667, 0.6667, 0.2352], ["N", 0.3333, 1.0, 0.2352], ["N", 0.1667, 0.1667, 0.2352], ["N", 0.3333, 0.5, 0.2352], ["N", 0.5, 0.8333, 0.2352], ["N", 0.5, 0.3333, 0.2352], ["N", 0.6667, 0.6667, 0.2352], ["N", 0.8333, 1.0, 0.2352], ["N", 0.6667, 0.1667, 0.2352], ["N", 0.8333, 0.5, 0.2352], ["N", 0.0, 0.8333, 0.2352], ["N", 1.0, 0.3333, 0.2352], ["H", 0.3333, 1.0, 0.257], ["H", 0.1667, 0.1667, 0.257], ["H", 0.3333, 0.5, 0.257], ["H", 0.5, 0.8333, 0.257], ["H", 0.6667, 0.6667, 0.257], ["H", 0.6667, 0.1667, 0.257], ["H", 0.8333, 0.5, 0.257], ["H", 0.0, 0.8333, 0.257], ["H", 1.0, 0.3333, 0.257], ["O", 0.3197, 0.1533, 0.9589], ["O", 0.1959, 0.5124, 0.8021], ["O", 0.3373, 0.4851, 0.6995], ["O", 0.3221, 0.0013, 0.9134], ["O", 0.0096, 0.5054, 0.9612], ["Sc", 0.3591, 0.7011, 0.7136], ["O", 0.522, 0.9738, 0.6367], ["O", 0.6745, 0.5593, 0.6836], ["O", 0.3339, 0.3931, 0.8564], ["O", 0.1449, 0.3413, 0.9607], ["O", 0.8452, 0.0142, 0.6894], ["O", 0.1591, 0.3366, 0.6373], ["Sc", 0.1472, 0.6524, 0.8672], ["Hf", 0.015, 0.657, 0.6621], ["O", 0.8237, 0.0019, 0.9145], ["Hf", 0.1504, 0.5074, 0.9373], ["Sc", 0.6908, 0.7012, 0.8346], ["O", 0.3356, 0.9777, 0.6831], ["O", 0.52, 0.3548, 0.9107], ["O", 0.9805, 0.2965, 0.6906], ["Sc", 0.3339, 0.5588, 0.832], ["O", 0.7832, 0.0632, 0.7552], ["O", 0.9788, 0.4877, 0.6378], ["Hf", 0.7494, 0.2105, 0.7692], ["O", 0.5484, 0.0868, 0.7865], ["Sc", 0.4991, 0.4837, 0.885], ["Sc", 0.8248, 0.5985, 0.7188], ["O", 0.9544, 0.6161, 0.8531], ["O", 0.1903, 0.6627, 0.6862], ["Hf", 0.3066, 0.3092, 0.7191], ["O", 0.6738, 0.5317, 0.858], ["O", 0.1223, 0.2135, 0.7386], ["O", 0.6535, 0.8318, 0.9596], ["O", 0.1527, 0.4849, 0.8596], ["O", 0.8685, 0.6753, 0.6366], ["Sc", 0.9939, 0.1729, 0.9394], ["O", 0.1166, 0.1531, 0.9062], ["O", 0.1772, 0.1768, 0.6855], ["O", 0.447, 0.2578, 0.6984], ["O", 0.7027, 0.8411, 0.6396], ["O", 0.0389, 0.0171, 0.639], ["Sc", 0.3193, 0.8432, 0.9343], ["Hf", 0.5191, 0.8474, 0.8695], ["Hf", 0.6047, 0.5373, 0.7793], ["O", 0.6761, 0.3392, 0.6397], ["O", 0.7783, 0.6256, 0.8067], ["Hf", 0.4824, 0.0949, 0.7114], ["O", 0.3252, 0.4934, 0.91], ["O", 0.9332, 0.3226, 0.745], ["O", 0.8222, 0.5188, 0.9108], ["O", 0.6586, 0.1385, 0.6869], ["O", 0.6581, 0.6553, 0.9127], ["O", 0.4413, 0.8944, 0.7311], ["Sc", 0.8292, 0.1964, 0.8418], ["O", 0.012, 0.3427, 0.911], ["Sc", 0.3478, 0.8302, 0.6579], ["Sc", 0.4889, 0.6536, 0.9366], ["Sc", 0.2196, 0.0487, 0.6623], ["O", 0.9482, 0.7573, 0.6895], ["Sc", 0.5429, 0.3772, 0.6622], ["O", 0.4369, 0.373, 0.7553], ["O", 0.8886, 0.4879, 0.6893], ["O", 0.8161, 0.6765, 0.962], ["O", 0.5289, 0.6797, 0.8609], ["O", 0.1721, 0.8275, 0.6387], ["O", 0.8463, 0.8297, 0.8584], ["O", 0.8264, 0.1504, 0.9614], ["O", 0.1736, 0.8513, 0.9593], ["Sc", 0.6698, 0.5002, 0.94], ["Hf", 0.1091, 0.5807, 0.7755], ["O", 0.3269, 0.6655, 0.9591], ["Sc", 0.8234, 0.8303, 0.9389], ["Hf", 0.7762, 0.4639, 0.8308], ["Sc", 0.317, 0.5003, 0.6561], ["O", 0.1814, 0.668, 0.9091], ["O", 0.6533, 0.1637, 0.9141], ["Sc", 0.4852, 0.2279, 0.7711], ["O", 0.6341, 0.2532, 0.7418], ["O", 0.9954, 0.0025, 0.9601], ["Hf", 0.1658, 0.3346, 0.8814], ["O", 0.5115, 0.5233, 0.9615], ["O", 0.9887, 0.1831, 0.8591], ["Sc", 0.7863, 0.7442, 0.6657], ["O", 0.4766, 0.4884, 0.6382], ["O", 0.5219, 0.62, 0.8046], ["O", 0.3247, 0.6589, 0.6352], ["O", 0.6397, 0.3281, 0.9608], ["Sc", 0.4868, 0.1812, 0.9328], ["O", 0.3657, 0.188, 0.6382], ["O", 0.9725, 0.8576, 0.9084], ["Sc", 0.3798, 0.923, 0.7686], ["Sc", 0.8567, 0.6762, 0.8846], ["Sc", 0.1632, 0.0028, 0.9342], ["Sc", 0.8176, 0.3423, 0.9045], ["Sc", 0.8233, 0.3166, 0.6633], ["O", 0.9631, 0.5726, 0.7443], ["Sc", 0.6617, 0.0133, 0.9368], ["O", 0.7124, 0.6317, 0.7459], ["O", 0.2129, 0.5789, 0.7415], ["O", 0.785, 0.3268, 0.8616], ["Sc", 0.0331, 0.4788, 0.7155], ["O", 0.6067, 0.3707, 0.8004], ["O", 0.4979, 0.8121, 0.6818], ["Hf", 0.9333, 0.1553, 0.7257], ["O", 0.3526, 0.0663, 0.747], ["O", 0.8367, 0.3234, 0.8063], ["O", 0.8334, 0.1567, 0.6396], ["O", 0.4911, 0.9969, 0.9594], ["Hf", 0.6709, 0.9781, 0.6654], ["O", 0.2095, 0.7728, 0.7852], ["O", 0.3398, 0.7603, 0.8491], ["Sc", 0.9409, 0.0024, 0.8822], ["O", 0.6779, 0.0034, 0.8501], ["O", 0.4993, 0.8403, 0.9119], ["Sc", 0.0193, 0.1677, 0.6614]]}, "definitions": "The barrier for holes is the channel's valence edge less the insulator's, and that for electrons is the insulator's conduction edge less the channel's. By our own rule, the glass's valence edge passes over one filled level for every 20 anions, which in oxides usually puts it 0.2 to 0.7 eV under the highest, and with nitrogen can put it further. Its conduction edge passes over up to as many empty levels that are spread over fewer than ten atoms.", "run_times": ["r²SCAN and HSE06 on the channel's crystal (4 atoms): 11 s on 16 vCPUs (Intel Xeon).", "melt, quench and vibrations of the glass with PET-MAD, 6 runs (106 atoms): 2,144 to 2,496 s each on 4 vCPUs (AMD EPYC).", "r²SCAN relaxation of the glass in the DFT code, 6 runs (106 atoms): 123 to 432 s each on 16 vCPUs (AMD EPYC).", "levels of the glass in the DFT code, once with HSE06 and twice with dielectric-dependent PBE0, 6 runs (106 atoms): 331 to 593 s each on 16 vCPUs (AMD EPYC).", "melt and quench of the insulator on the channel with PET-MAD, 10 runs (283 atoms): 889 to 1,781 s each on 16 vCPUs (AMD EPYC, Intel Xeon).", "r²SCAN relaxation of the stack in the DFT code, 10 runs (373 atoms): 397 to 949 s each on 16 vCPUs (AMD EPYC, Intel Xeon)."]}